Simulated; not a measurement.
{"formula": "AgMnTe2", "space_group": "P1", "property": "magnetic ground state among collinear orders", "method": {"name": "r²SCAN+rVV10", "program": "dft", "known_error": "On metals of V to Ni other than oxides and halides in our tests, it told rightly whether a magnet has a net moment or is an antiferromagnet in 82 of 96, made strong magnets' net moments 14% too large on average, and gave moments to 13 of 22 that have no magnetic order. Its competing phases and elements may have used any of our builds. Put on one zero, their energies agreed within 0.13 meV per atom in nine of ten, but about one magnetic run in fifty ended in another state."}, "notes": ["The moments are spins alone, and a site's is that within a sphere whose radius is about 0.4 of its atom's shortest bond.", "A label such as Mn1 counts that element's sites, in the structure's order.", "The values with spin–orbit coupling rest on a further run, with no atom moved and the spins started along c. All the others leave it out.", "The polarisation is averaged over about 0.1 eV.", "Moments that are too large can reverse the polarisation's sign, as they do in iron.", "In our tests, without rVV10, r²SCAN made most magnetic metals' net moments too large, a few by over half. A weak moment can be several times too large, and even a large one may not be real."], "caution": "Some of these results are doubtful; see the notes after them.", "structure": {"cell": {"a": 3.892, "b": 7.336, "c": 8.013, "alpha": 75.09, "beta": 87.31, "gamma": 75.38}, "sites": [["Ag", "1a", 0, 0, 0], ["Ag", "1a", 0.1397, 0.5743, 0.5053], ["Mn", "1a", 0.3452, 0.1445, 0.6532], ["Mn", "1a", 0.9277, 0.0373, 0.348], ["Te", "1a", 0.3027, 0.3072, 0.2936], ["Te", "1a", 0.5463, 0.8113, 0.2433], ["Te", "1a", 0.7327, 0.3557, 0.773], ["Te", "1a", 0.9733, 0.8636, 0.6981]], "relaxed_in": "r²SCAN+rVV10", "starting_structure": "a calculated one from the Alexandria database"}, "values": {"magnetic_order": "ferrimagnetic", "kind_of_order_is_decided_in_this_method": true, "net_moment_μB_per_formula_unit": 0.01, "magnetisation_T": 0.001, "site_moments_μB": {"Mn1": 3.96, "Mn2": -3.89, "Te1": 0.12, "Te2": 0.1, "Te3": -0.13, "Te4": -0.1}, "spin_polarisation_at_fermi_level_percent": 2, "with_spin_orbit": {"sizes_of_spin_moments_μB": {"Mn": 3.93}}, "without_it_on_the_same_k_points": {"sizes_of_spin_moments_μB": {"Mn": 3.92}}, "list_of_orders": [{"order": "the ground state's order (spins opposed in all of the Mn1–Mn2 pairs at 3.36 Å, all at 5.64 Å and all at 6.19 Å)", "energy_meV_per_magnetic_atom": -100}, {"order": "spins opposed in all of the Mn1–Mn2 pairs at 3.36 Å, all at 5.64 Å and none at 6.19 Å", "energy_meV_per_magnetic_atom": -79}, {"order": "spins opposed in all of the Mn1–Mn2 pairs at 3.36 Å, none at 5.64 Å and none at 6.19 Å", "energy_meV_per_magnetic_atom": -66}, {"order": "spins opposed in half of the Mn1–Mn2 pairs at 3.36 Å, none at 5.64 Å and none at 6.19 Å", "energy_meV_per_magnetic_atom": -61}, {"order": "parallel spins", "energy_meV_per_magnetic_atom": 0}]}, "ground_state": {"method": "r²SCAN+rVV10", "program": "dft", "energy_above_hull_meV_per_atom": 70}, "notes_on_the_results": {"notes": ["By their coarse meshes of k-points, the list's energies can be several meV off.", "Spins are opposed in all of the Mn1–Mn2 pairs at 3.36 Å and in none of the Mn1–Mn1 pairs at 3.89 Å.", "This is the lowest state found from 19 collinear starts. The list's distances and energies, per Mn, are from rougher runs with fewer k-points, on one structure close to the final one. With the two compared states relaxed and with the full k-points, this state lies 77 meV per Mn below parallel spins. The list leaves out further states, from −53 up."]}}